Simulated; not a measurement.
{"formula": "Ge2SeS", "space_group": "P2_1/m", "property": "point defect", "of": {"defect": "N on Se's site"}, "method": {"name": "HSE06 supercell at one k-point, with the atoms held where r²SCAN+rVV10 left them after a search in PBEsol, and corrected for its size", "program": "VASP 6.6.1, with our DFT code for the band gap and the permittivities, and pydefect 0.10.1 for the correction", "known_error": "Only two deep acceptors' levels were checked, which were 0.06 and 0.13 eV deeper than measured."}, "notes": ["Charges from +1 to −1 were calculated, in a supercell of 48 atoms whose images lie 9.7 Å apart. There, at one mean-value k-point, away from Γ, VASP relaxed six defect structures with PBEsol, and then, with r²SCAN+rVV10, the best at each charge that the defect held. A relaxation stops, often at its first step in the second functional, once it is predicted to gain under 4 meV more in the first or 8 meV in the second, and that gain is counted. One that runs out of steps may have up to 50 meV left. The size correction (after Kumagai and Oba) uses a static permittivity of 17 to 22 by axis.", "Only the nearest neighbours are listed, so longer bonds may be left out.", "The remaining notes are on the crystal's structure and ground state.", "The gap in r²SCAN+rVV10 is typically 20 to 30% too narrow, by our tests."], "caution": "Some of these results are doubtful; see the notes after them.", "values": {"host_band_gap_eV": 1.54, "stable_charges": [0, -1], "transition_levels": [{"charges": "0/-1", "above_valence_band_eV": null, "below_conduction_band_eV": null}]}, "structure": {"cell": {"a": 4.499, "b": 3.708, "c": 10.725, "beta": 90.54}, "sites": [["Ge", "2e", 0.1103, 0.25, 0.3669], ["Ge", "2e", 0.3631, 0.25, 0.8847], ["Se", "2e", 0.5082, 0.25, 0.6536], ["S", "2e", 0.9856, 0.25, 0.1462]], "relaxed_in": "r²SCAN+rVV10", "starting_structure": "an ordered model of a disordered alloy, made by putting other elements into a structure from the Materials Project or the Crystallography Open Database and relaxing it with the learned potential PET-OMat"}, "ground_state": {"method": "r²SCAN+rVV10", "program": "our DFT code", "energy_above_hull_meV_per_atom": 30, "magnetic_order": "none"}, "repeats": [{"of": "the study of a defect in HSE06", "report": ["Where the record gives no value, any figure that this repeat has for it isn't a value either.", "Our DFT code repeated one HSE06 run for each charge that counts, on the structure that was picked from VASP's runs, with its own PAW files. Counting from the valence-band top, it has (+1/0) at 0.01 eV (0.04 eV); (0/−1) at 0.18 eV (0.19 eV). VASP's values are in brackets. The gap, the step from the supercell's k-point to the true valence-band top and the permittivity weren't repeated. Our DFT code's orbitals weren't examined, so VASP's runs decide which states count."], "run_times": {"this_calculation": ["Our DFT code, HSE06 single point, 4 runs (48 atoms, 1 k-point): from 44 s (charged cell) to 1.7 min (spin-polarised) on 16 vCPUs (AMD EPYC), summing to 4.2 min.", "pydefect, finite-size charge corrections, 2 runs: 3 s each on 4 vCPUs (AMD EPYC).", "Our DFT code, r²SCAN+rVV10 single point with band energies (8 atoms, 120 k-points, bands at 26 k-points): 14 s on 4 vCPUs (AMD EPYC).", "Together these used 69 vCPU-minutes."]}}], "notes_on_the_results": {"notes": ["VASP then ran HSE06 on three of the defect's structures and on the perfect cell, with the atoms held. Those are the states that were stable in r²SCAN or might become so, and the hybrid hasn't tested any other charge. The valence-band top is the perfect cell's highest level, moved by r²SCAN's step from its k-point to the true top, and the gap of 1.5 eV is HSE06's by our DFT code.", "A carrier is widely spread in the hybrid. In so small a cell its exchange with itself and the size correction then make its level too deep, so that isn't settled. In our tests such acceptors came out 0.15 to 0.35 eV deeper than measured.", "A charge of +1 isn't counted, since its last carriers are probably the band's own, which only so small a cell holds near the defect.", "As the Fermi level rises through the gap, the defect's charge seems to go from +1 to 0, then −1. (+1/0) isn't settled, and came out 0.04 eV above the valence-band top and 1.51 eV below the conduction-band bottom. (0/−1) isn't settled, and came out 0.19 eV above the valence-band top and 1.36 eV below the conduction-band bottom.", "Counting from the valence-band top, the study from r²SCAN+rVV10's energies, in the same gap, has (0/−1) at 0.04 eV.", "At a charge of −1, it has 3 Ge at 1.93 Å, where Se had 3 Ge at 2.54 to 2.57 Å, and lies 0.5 Å off the site. At a charge of 0, with one unpaired electron, it has 3 Ge at 1.91 to 1.94 Å, where Se had 3 Ge at 2.54 to 2.57 Å, and lies 0.6 Å off the site. At a charge of +1, it has 3 Ge at 1.90 to 1.94 Å, where Se had 3 Ge at 2.54 to 2.57 Å, and lies 0.7 Å off the site.", "At a charge of +1 and 0 a carrier has a wide orbital, which in so small a cell gains up to 0.12 eV too much by exchange with itself, so it may be bound that much less."]}, "run_times": {"this_property": ["Our DFT code, r²SCAN single point, 2 runs (8 atoms): 7 s (60 k-points) and 12 s (200 k-points) on 4 vCPUs (AMD EPYC).", "Our DFT code, r²SCAN single point with band energies, 3 runs (8 atoms): from 6 s (60 k-points, bands at 24 k-points) to 16 s (60 k-points, bands at 110 k-points) on 4 vCPUs (AMD EPYC), summing to 33 s.", "Our DFT code, HSE06 single point with band energies (8 atoms, 96 k-points, bands at 4 k-points): 1.8 min on 16 vCPUs (AMD EPYC).", "Our DFT code, r²SCAN DFPT Γ-point phonons, permittivity and Born charges with their ground state (8 atoms, 120 k-points, 360-point k-mesh for the density and further k-points of its own for the field's response): 2.0 min on 16 vCPUs (AMD EPYC).", "pydefect, finite-size charge corrections, 8 runs: 2 to 3 s each on 4 vCPUs, summing to 18 s.", "Its runs, timed or not, include those on the perfect crystal, and the semilocal search for the defect's structures."]}}